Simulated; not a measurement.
{"formula": "Mg3CuAu6", "space_group": "P2_1/m", "property": "Bader charges", "method": {"name": "r²SCAN, with Bader's analysis of the density", "program": "our DFT code", "known_error": "In our tests on over 100 crystals, our DFT code's and VASP's mean charges of an element differed by 0.01 e in the median, and by about 0.3 e at most, in perchlorates, where our DFT code's match a calculation with all the electrons."}, "notes": ["Sites are numbered by element in the order of the structure's list, and are given only where an element's atoms differ by 0.05 e or more.", "A Bader charge is not an oxidation state: in a salt it's usually smaller, and in an alloy it also counts how the atoms share the space.", "Our own script averages the atoms' charges, and gives any maximum of the density on a bond between two like atoms of a non-metal or metalloid to those atoms.", "Electrons between the atoms, as in an electride, count as an atom's unless the density has a maximum there.", "The values leave out spin–orbit coupling."], "structure": {"cell": {"a": 7.706, "b": 4.666, "c": 10.086, "beta": 111.73}, "sites": [["Mg", "2e", 0.0557, 0.25, 0.3852], ["Mg", "2e", 0.2773, 0.25, 0.9902], ["Mg", "2e", 0.8494, 0.25, 0.7771], ["Cu", "2e", 0.456, 0.25, 0.5741], ["Au", "2e", 0.1519, 0.25, 0.677], ["Au", "2e", 0.369, 0.25, 0.2956], ["Au", "2e", 0.5491, 0.25, 0.8559], ["Au", "2e", 0.6697, 0.25, 0.1662], ["Au", "2e", 0.7503, 0.25, 0.4836], ["Au", "2e", 0.9755, 0.25, 0.0787]], "relaxed_in": "r²SCAN", "starting_structure": "a calculated one from the Alexandria database"}, "values": {"mean_charges_e": {"Mg": 1.64, "Cu": 0.26, "Au": -0.86}, "charges_of_unlike_sites_e": {"Au1": -0.97, "Au2": -0.85, "Au3": -0.72, "Au4": -0.54, "Au5": -0.86, "Au6": -1.23}, "mean_basin_volumes_Å3": {"Mg": 5.6, "Cu": 12.3, "Au": 23.2}}, "ground_state": {"method": "r²SCAN", "program": "our DFT code", "energy_above_hull_meV_per_atom": 18, "magnetic_order": "none"}, "run_times": {"this_property": ["Our DFT code, r²SCAN single point with Bader charges (20 atoms, 270 k-points): 29 s on 16 vCPUs (Intel Xeon)."]}}